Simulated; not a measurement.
{"material": "amorphous Ta₅₉Nb₄₁ oxide", "family": "optical oxide films and glasses", "design": {"base": "Ta", "second": "Nb", "second_percent": 41, "third": null, "third_percent": 0, "fourth": null, "fourth_percent": 0}, "nominal_atomic_percent": {"Nb": 11.71, "O": 71.43, "Ta": 16.86}, "method": "One cell of this glass, which learned potentials quenched from the melt and DFT then relaxed. One cell's values scatter about the glass's. Springs kept the hot anions from pairing. So fast a quench leaves more disorder than a real glass has, and the composition may really crystallise or unmix. VASP then calculated the cells in r²SCAN+rVV10 at one k-point, without spin. A learned potential proposes how the ions follow a strain or a field, and directions in which it slides are pinned. That can leave one cell's modulus a fifth too high. The moduli are Voigt's averages, an upper bound. Neighbours are counted within 1.32 times the cation's usual distance to its three nearest anions, and their means are over the cations. The mean bond length averages each kind of bond's median. The formation energy is from the elements' crystals and molecules, with no correction. The electrons' responses are plain r²SCAN's. The spectrum is of independent electrons on a finer mesh, with the empty bands raised by HSE06's shift. Tauc's line is fitted where α is 30,000 to 200,000 per cm, and no gap is given where it ends well below the cells' lowest transitions. The index is at 633 nm, from ε∞ in a finite field, with that spectrum's dispersion.", "check_against_measurements": {"summary": "Against measurements on dense films and bulk glasses of oxides and oxynitrides, this method's mean error, and its root-mean-square error in a change, were: density 1% low and 5% (45 cases); Young's modulus 18% low and 21% (29 cases); index 1% high and 3% (34 cases); dielectric constant κ 3% low and 37% (76 cases); Tauc gap 13% low and 23% (31 cases, and 1 with no value). Over amorphous materials of all sorts, they were 1% high and 2% for 50 bond lengths, and 1% high and 13% for 53 coordination numbers. No formation energy or thermal conductivity was compared.", "properties": {"density": {"bar": "met", "least_change_taken_as_resolved": "12%"}, "Young's modulus": {"bar": "missed, with an error in a change of 21% (23% among films), against a bar of 11% and 64% for predicting no change", "least_change_taken_as_resolved": "26%"}, "refractive index": {"bar": "missed, with an error in a change of 4.1% among films, against a bar of 3.5% and 19% for predicting no change", "least_change_taken_as_resolved": "7%"}, "dielectric constant κ": {"bar": "missed, with an error in a change of 37% (45% among films), against a bar of 15% and 90% for predicting no change", "least_change_taken_as_resolved": "57%"}, "Tauc gap": {"bar": "missed, with an error in a change of 23%, against a bar of 9% and 39% for predicting no change", "least_change_taken_as_resolved": "26%"}, "mean bond length": {"bar": "missed, with an error in a change of 2.7% among films, against a bar of 2% and 22% for predicting no change", "least_change_taken_as_resolved": "4%"}, "mean coordination number": {"bar": "missed, with an error in a change of 13% (15% among films), against a bar of 10% and 69% for predicting no change", "least_change_taken_as_resolved": "17%"}}}, "atoms_in_the_cell": {"Nb": 11, "O": 70, "Ta": 17}, "density_g_per_cm3": 6.135, "youngs_modulus_gpa": 72.002, "mean_coordination": 5.536, "mean_bond_length_angstrom": 1.944, "formation_energy_ev_per_atom": -2.95, "bulk_modulus_gpa": 52.207, "shear_modulus_gpa": 28.344, "failures": [], "structure_from_the_learned_potential": {"cubic_cell_side_angstrom": 11.33, "positions_angstrom": {"Nb": [[2.933, 4.917, 4.526], [10.86, 0.086, 3.431], [11.186, 7.166, 0.072], [4.751, 0.547, 6.595], [8.259, 3.843, 5.441], [7.654, 7.365, 4.017], [6.546, 9.566, 10.377], [2.162, 9.816, 1.299], [9.139, 0.748, 0.092], [1.403, 4.177, 1.703], [9.601, 3.927, 1.877]], "O": [[8.32, 6.9, 9.697], [3.367, 8.306, 1.067], [1.277, 2.756, 6.07], [3.806, 5.427, 6.14], [3.143, 6.819, 8.492], [2.696, 8.901, 6.572], [3.059, 8.989, 3.425], [2.59, 3.821, 8.138], [5.427, 1.606, 8.137], [8.634, 8.874, 6.936], [10.336, 7.038, 7.13], [6.362, 4.201, 5.223], [7.652, 2.247, 4.584], [8.193, 3.418, 7.332], [5.661, 5.168, 7.812], [9.435, 5.313, 0.649], [11.093, 1.924, 3.557], [6.54, 11.131, 6.018], [10.654, 11.245, 10.734], [7.666, 11.032, 0.056], [7.974, 9.391, 9.257], [5.573, 6.914, 4.222], [3.937, 10.721, 4.981], [11.169, 2.618, 8.257], [5.195, 8.538, 9.534], [4.247, 4.905, 10.266], [5.943, 3.358, 2.096], [0.856, 8.753, 0.055], [7.62, 6.855, 2.263], [4.333, 3.997, 3.865], [4.843, 6.052, 1.557], [10.862, 6.867, 9.665], [0.734, 8.086, 4.923], [9.838, 0.115, 1.904], [7.557, 9.134, 4.457], [6.743, 5.194, 0.07], [2.888, 1.707, 9.55], [0.792, 10.144, 2.517], [11.066, 4.541, 3.009], [5.519, 9.064, 2.638], [2.954, 1.026, 6.952], [8.905, 1.708, 9.657], [10.715, 9.308, 8.94], [8.851, 2.394, 1.068], [1.013, 5.889, 0.964], [9.548, 10.847, 4.628], [8.516, 4.246, 3.311], [9.59, 7.212, 4.197], [6.818, 8.245, 0.297], [2.911, 6.378, 3.406], [5.367, 2.619, 10.95], [5.184, 11.024, 10.498], [4.832, 1.925, 5.28], [1.928, 11.006, 11.249], [1.821, 3.556, 3.594], [7.631, 6.225, 5.686], [0.178, 3.158, 0.895], [9.008, 0.342, 7.187], [3.505, 11.12, 1.952], [9.948, 2.511, 5.801], [0.963, 10.981, 4.934], [1.017, 5.309, 5.307], [5.83, 0.803, 3.162], [0.916, 0.339, 8.453], [5.229, 7.725, 6.903], [4.603, 10.363, 7.742], [9.578, 7.82, 0.65], [9.991, 4.85, 5.401], [2.362, 9.36, 9.197], [3.183, 3.877, 1.146]], "Ta": [[0.05, 3.436, 4.847], [10.898, 6.662, 5.423], [3.806, 8.677, 8.199], [4.303, 7.5, 2.54], [9.415, 2.051, 7.88], [5.71, 6.149, 6.13], [4.731, 10.662, 3.252], [0.793, 10.384, 9.741], [7.922, 6.637, 0.254], [1.714, 2.107, 7.891], [2.038, 9.49, 4.971], [5.888, 2.688, 3.911], [9.402, 8.051, 8.57], [4.674, 1.352, 9.825], [3.886, 5.142, 8.495], [5.091, 4.29, 0.665], [8.236, 10.393, 5.939]]}}, "structure_relaxed_by_dft": {"cubic_cell_side_angstrom": 11.22, "positions_angstrom": {"Nb": [[2.935, 4.834, 4.455], [10.753, 0.143, 3.473], [11.039, 7.011, 0.105], [4.631, 0.638, 6.475], [8.173, 3.853, 5.472], [7.572, 7.34, 3.903], [6.528, 9.399, 10.34], [2.174, 9.661, 1.316], [9.012, 0.684, 0.144], [1.443, 4.078, 1.676], [9.56, 3.838, 1.904]], "O": [[8.226, 6.696, 9.52], [3.357, 8.176, 0.972], [1.222, 2.882, 6.084], [3.785, 5.361, 6.083], [3.1, 6.839, 8.364], [2.643, 9.053, 6.492], [3.153, 8.882, 3.364], [2.58, 3.777, 8.149], [5.377, 1.722, 7.935], [8.497, 8.784, 6.887], [10.281, 7.021, 7.024], [6.298, 4.206, 5.19], [7.593, 2.206, 4.664], [8.07, 3.495, 7.366], [5.645, 5.286, 7.767], [9.451, 5.237, 0.648], [10.796, 2.03, 3.499], [6.323, 10.906, 6.064], [10.54, 11.17, 10.613], [7.607, 10.763, 0.252], [8.015, 9.293, 9.258], [5.507, 6.815, 4.121], [3.867, 10.7, 4.855], [11.007, 2.592, 8.298], [5.265, 8.519, 9.24], [4.23, 4.947, 10.171], [5.953, 3.19, 2.005], [0.785, 8.637, 0.229], [7.57, 6.68, 2.195], [4.353, 3.989, 3.745], [4.843, 5.854, 1.487], [10.784, 6.749, 9.575], [0.762, 8.13, 4.855], [9.837, 0.033, 1.904], [7.422, 9.119, 4.37], [6.778, 4.906, 0.017], [2.802, 1.562, 9.447], [0.952, 10.071, 2.736], [11.013, 4.593, 2.975], [5.571, 8.87, 2.499], [2.816, 1.089, 6.762], [8.678, 1.653, 9.633], [10.67, 9.162, 8.862], [8.758, 2.307, 1.137], [1.081, 5.762, 0.894], [9.453, 10.742, 4.632], [8.441, 4.16, 3.316], [9.495, 7.233, 4.085], [6.582, 7.915, 0.218], [2.855, 6.256, 3.275], [5.214, 2.464, 10.675], [5.219, 10.84, 10.522], [4.744, 1.997, 5.207], [1.887, 10.901, 11.209], [1.817, 3.454, 3.592], [7.56, 6.268, 5.609], [0.187, 3.039, 0.925], [8.803, 0.395, 7.134], [3.621, 10.955, 1.841], [9.833, 2.549, 5.843], [0.946, 11.09, 4.977], [1.028, 5.339, 5.209], [5.852, 0.761, 3.206], [0.863, 0.284, 8.301], [5.091, 7.821, 6.691], [4.317, 10.621, 8.033], [9.399, 7.741, 0.539], [9.873, 4.884, 5.352], [2.323, 9.203, 9.219], [3.186, 3.698, 1.104]], "Ta": [[0.021, 3.478, 4.815], [10.833, 6.692, 5.307], [3.741, 8.709, 8.085], [4.312, 7.324, 2.425], [9.245, 2.075, 7.885], [5.651, 6.188, 6.063], [4.785, 10.463, 3.17], [0.777, 10.291, 9.667], [7.838, 6.444, 0.196], [1.651, 2.091, 7.859], [2.025, 9.588, 4.834], [5.899, 2.67, 3.843], [9.322, 7.931, 8.506], [4.589, 1.102, 9.546], [3.842, 5.158, 8.4], [5.076, 4.072, 0.541], [8.083, 10.292, 5.91]]}}, "run_times": ["melt and quench on the learned potential PET-MAD-S 1.6, 6 runs (98 atoms): 3,886 to 10,199 s each on 4 vCPUs (AMD EPYC, Intel Xeon).", "r²SCAN+rVV10 relaxation in VASP, 6 runs (98 atoms): 433 to 1,427 s each on 16 vCPUs (AMD EPYC, Intel Xeon).", "r²SCAN response to a field in VASP, 4 runs (98 atoms): 1,511 to 2,374 s each on 16 vCPUs (AMD EPYC, Intel Xeon).", "r²SCAN+rVV10 force constants in VASP, 4 runs (98 atoms): 533 to 854 s each on 16 vCPUs (AMD EPYC, Intel Xeon).", "r²SCAN+rVV10 elastic constants in VASP, 6 runs (98 atoms): 899 to 1,045 s each on 16 vCPUs (AMD EPYC, Intel Xeon).", "HSE06 levels in VASP, 4 runs (98 atoms): 208 to 426 s each on 16 vCPUs (AMD EPYC, Intel Xeon).", "r²SCAN optical spectrum in VASP, 4 runs (98 atoms): 503 to 952 s each on 16 vCPUs (AMD EPYC, Intel Xeon).", "r²SCAN response to a field in VASP (again, by damped steps, as the Born charges had missed their sum rule), 2 runs (98 atoms): 3,010 to 3,708 s each on 16 vCPUs (Intel Xeon)."]}